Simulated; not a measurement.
{"formula": "RbAuUSe2S", "space_group": "C2/m", "property": "relaxed structure and formation energy", "method": {"name": "r²SCAN+rVV10", "program": "dft", "known_error": "On compounds of Pa to Cm in our tests, with or without rVV10, it missed over 50 measured formation enthalpies by 0.07 to 0.08 eV per atom and 147 volumes by 2.2% on average. Its competing phases and elements may have used any of our builds. Put on one zero, their energies agreed within 0.13 meV per atom in nine of ten, but about one magnetic run in fifty ended in another state."}, "notes": ["A learned potential took the relaxation's first steps, and DFT finished it. No distortion of lower symmetry was looked for, except any that an order of spins or orbitals brings, so the crystal may be unstable against one.", "The values with spin–orbit coupling rest on a further run, with no atom moved and the spins started along c. All the others leave it out. With Pa to Cm we haven't tested the coupling's effect on the formation energy against measurement, and it can differ much between functionals and between programs.", "The hull is built from a list of measured and predicted phases of these elements, in the same method. Most of those were relaxed by a learned potential and then loosely by DFT, which in a few left the potential's cell as it was.", "In our tests the cohesive energies of 22 transition metals missed by 0.4 eV per atom on average, and a compound carries its elements' errors in proportion.", "In our tests the cohesive energies of Th to Cm missed by up to 1 eV per atom.", "A label such as U1 counts that element's sites, in the structure's order.", "Our list of phases has no other structure of this formula, so none was compared.", "A partly filled 5f shell has several states in r²SCAN, and a calculation can end in one that is up to 0.1 eV per atom above the lowest, with another gap and another ranking of the magnetic orders.", "The moments on uranium are the spins alone, without the orbital moment, which opposes the spin and is usually as large or larger. The real moments on uranium, and their order, may be quite different, or they may vanish.", "Uranium has no stable isotope, so this crystal is radioactive.", "With spin–orbit coupling a gap in r²SCAN+rVV10 is usually too narrow, so it needn't be nearer the real one than the gap without.", "r²SCAN+rVV10 can choose the wrong magnetic order, or give one to a crystal that really has none."], "caution": "Some of these results are doubtful; see the notes after them.", "structure": {"cell": {"a": 14.837, "b": 4.139, "c": 10.683, "beta": 90.75}, "sites": [["Rb", "4i", 0.2495, 0, 0.2671], ["Au", "4i", 0.4535, 0, 0.75], ["U", "2a", 0, 0, 0], ["U", "2c", 0, 0, 0.5], ["Se", "4i", 0.0689, 0, 0.7504], ["Se", "4i", 0.368, 0, 0.9537], ["S", "4i", 0.3818, 0, 0.542]], "relaxed_in": "r²SCAN+rVV10", "before_relaxation": {"source": "a calculated one from the Open Quantum Materials Database", "space_group": "C2/m", "cell": {"a": 15.335, "b": 4.16, "c": 10.745, "beta": 90.04}, "sites": [["Rb", "4i", 0.2496, 0, 0.2587], ["Au", "4i", 0.4531, 0, 0.7487], ["U", "2a", 0, 0, 0], ["U", "2c", 0, 0, 0.5], ["Se", "4i", 0.067, 0, 0.75], ["Se", "4i", 0.3738, 0, 0.9596], ["S", "4i", 0.3863, 0, 0.5415]]}}, "values": {"formation_energy_eV_per_atom": -1.274, "energy_above_hull_meV_per_atom": 6, "cohesive_energy_eV_per_atom": 4.46, "band_gap_eV": 0.68, "gap_is_direct": true, "least_direct_gap_eV": 0.68, "density_g_per_cm3": 7.19, "volume_Å3_per_atom": 27.33, "magnetic_order": "antiferromagnetic", "kind_of_order_is_decided_in_this_method": true, "net_moment_μB_per_formula_unit": 0.0, "formation_energy_with_spin_orbit_eV_per_atom": -1.27, "band_gap_with_spin_orbit_eV": 0.56, "dimensions_of_bonding": 3, "is_polar": false, "nearest_neighbours_Å": {"Au–S": 2.45, "Au–Se": 2.53, "U–S": 2.75, "U–Se": 2.85, "Rb–Se": 3.4}, "neighbours": {"Rb": "5 Se (2 at 3.40, 2 at 3.58 and 1 at 3.80 Å), 3 S at 3.51 Å and 2 Au at 3.66 Å", "Au": "1 S at 2.45 Å and 3 Se (1 at 2.53 and 2 at 2.69 Å) [AuSSe₃ tetrahedron, angles 101 to 124°]", "U1": "6 Se (2 at 2.87 and 4 at 2.89 Å) [USe₆ octahedron, angles 85 to 95°]", "U2": "4 S at 2.75 Å and 2 Se at 2.85 Å [US₄Se₂ octahedron, angles 83 to 97°]", "Se1": "2 Au at 2.69 Å, 2 U at 2.85 and 2.87 Å and 2 Rb at 3.40 Å", "Se2": "1 Au at 2.53 Å, 2 U at 2.89 Å and 3 Rb (2 at 3.58 and 1 at 3.80 Å)", "S": "1 Au at 2.45 Å, 2 U at 2.75 Å and 3 Rb at 3.51 Å"}, "shortest_distances_of_other_pairs_Å": {"Au–U": 3.44}, "lowest_mixture_of_other_formulas": [{"formula": "RbAuUSe3", "space_group": "Cmcm", "share_of_atoms": 0.667, "formation_energy_eV_per_atom": -1.238, "structure_is_from": "the Materials Project"}, {"formula": "RbUS3", "space_group": "Pm-3m", "share_of_atoms": 0.278, "formation_energy_eV_per_atom": -1.635, "structure_is_from": "Alexandria"}, {"formula": "Au", "share_of_atoms": 0.056}], "energy_above_that_mixture_meV_per_atom": 6}, "notes_on_the_results": {"notes": ["Through its 3 Se and 1 S, Au shares edges with 4 U, and corners with 2 Au (Au–Se–Au 101°). Through its 6 Se, U1 shares edges with 4 Au and 2 U, and corners with 2 U (U–Se–U 138°). Through its 2 Se and 4 S, U2 shares edges with 4 Au and 2 U, and corners with 2 U (U–Se–U 138°). That count leaves out Rb.", "The formation energy is relative to bcc Rb, fcc Au, α-U, trigonal Se and orthorhombic S₈.", "In its magnetic order, a distortion shifts atoms by up to 0.02 Å, which is averaged out in the structure that is given.", "Its gap is called direct or indirect in the zone of the magnetic cell, which is 4 times as large as the crystal's primitive cell and folds its bands. r²SCAN puts the filled 5f levels of uranium too high and the empty ones too low, so the real gap may be much wider than r²SCAN's.", "Spin–orbit coupling changes the gap by at most a third, and on average narrows the direct gaps by under a third of the least one, so the bands are taken not to be inverted by it. Its band edges weren't searched for again with spin–orbit coupling, so its gap with that may be too wide."]}, "run_times": {"relaxation_and_ground_state": ["The learned potential PET-OMat, first guess at the structure, which DFT may not use (12 atoms): 12 s on 4 vCPUs (AMD EPYC).", "r²SCAN+rVV10 single point, 2 runs (12 atoms): 26 s (81 k-points, light settings) and 1.7 min (36 k-points, spin-polarised) on 4 vCPUs (Intel Xeon).", "r²SCAN+rVV10 single point, 15 runs (spin-polarised): from 20 s (12 atoms, 80 k-points, light settings) to 4.3 min (48 atoms, 36 k-points, light settings) on 16 vCPUs, summing to 21 min.", "r²SCAN+rVV10 relaxation, with its SCF unconverged, 4 runs (spin-polarised): from 4.5 min (12 atoms, 81 k-points) to 31 min (48 atoms, 40 k-points) on 16 vCPUs (Intel Xeon), summing to 73 min.", "r²SCAN+rVV10 relaxation (12 atoms, 81 k-points, spin-polarised, 8 steps): 32 min on 16 vCPUs (Intel Xeon).", "r²SCAN+rVV10 relaxation, 3 runs (48 atoms, spin-polarised): from 84 min (16 k-points, 6 steps) to 4.4 h (40 k-points, 9 steps) on 32 vCPUs (Intel Xeon), summing to 8.5 h.", "r²SCAN+rVV10 single point, with its SCF unconverged (12 atoms, 81 k-points, spin-polarised, light settings): 73 s on 16 vCPUs (AMD EPYC).", "r²SCAN+rVV10 single point, 3 runs (spin-polarised, light settings): from 2.2 min (12 atoms, 81 k-points) to 5.6 min (24 atoms, 40 k-points) on 16 vCPUs, summing to 13 min.", "r²SCAN+rVV10 single point with band energies, 3 runs (48 atoms, spin-polarised): from 2.6 min (12 k-points, bands at 9 k-points) to 8.2 min (40 k-points, bands at 52 k-points) on 16 vCPUs, summing to 14 min.", "r²SCAN+rVV10+SOC single point with band energies (48 atoms, 12 k-points, bands at 9 k-points): 8.5 min on 16 vCPUs (Intel Xeon).", "Together these used 317 vCPU-hours."]}}